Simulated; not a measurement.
{"formula": "NaAg2TcF8", "space_group": "P2/m", "property": "orbital make-up of the electronic states", "method": {"name": "r²SCAN+rVV10, with Löwdin's projections of the states", "program": "our DFT code", "known_error": "In our tests on 61 crystals, our DFT code and VASP agreed within 0.05 eV on a centre and 1 point on a share nine times in ten, but another choice of orbitals often changes a share by 10 to 60% of itself, and typically moves a centre by 0.1 eV, or by 0.3 for an early metal's d and 0.7 for a metal's p."}, "notes": ["Our DFT code projects the states on free atoms' orbitals, made orthogonal by Löwdin's method, and our own script averages over energy, so counts and shares are approximate.", "A shell's centre is the mean energy of the middle 80% of its filled states, over all its element's atoms, and its marks are the means around their 10% and 90% points. Its count includes its share of the bonds, so a formally empty shell has one too.", "What a shell has below the lowest energy that is counted, as in the 2s bands of N, O and F, is left out, so its count can be short.", "Energies are from the valence-band top, and states are counted down to −12 eV. A shell may have gaps between its marks, so its centre is a mean and needn't be a level. Weight in a distant band can pull a mark far out, and the centre too.", "The shares of the highest filled and the lowest empty state are means over any states that are degenerate with them. Those within 0.3 eV can differ, since a flatter band nearby can outweigh that state.", "The rest of the states lies in shells that aren't named, such as most elements' outer s, or in no orbital, as between the atoms. Most metals' empty p shells aren't projected on, so their neighbours' counts and shares take in part of that weight.", "The remaining notes are on the crystal's structure and ground state.", "Without a U, the gap in r²SCAN+rVV10 of a compound with moments on an open d shell can be several times too narrow.", "r²SCAN+rVV10 can choose the wrong magnetic order, or give one to a crystal that really has none."], "caution": "The crystal's structure or ground state is in some doubt; see the notes after the results.", "values": {"filled_shells": {"Ag 4d": {"electrons_per_atom": 9.6, "centre_eV": -1.94, "lower_mark_eV": -4.4, "upper_mark_eV": -0.8}, "Tc 4d": {"electrons_per_atom": 4.5, "centre_eV": -3.79, "lower_mark_eV": -7.0, "upper_mark_eV": -0.5}, "F 2p": {"electrons_per_atom": 5.6, "centre_eV": -4.44, "lower_mark_eV": -6.4, "upper_mark_eV": -2.1}}, "shares_within_0.3_eV_of_the_valence_band_top_percent": {"Ag 4d": 58, "F 2p": 30, "Tc 4d": 10, "the rest": 2}, "shares_within_0.3_eV_of_the_conduction_band_bottom_percent": {"Ag 4d": 60, "F 2p": 35, "Tc 4d": 3, "the rest": 2}, "shares_of_the_highest_filled_state_percent": {"Ag 4d": 52, "F 2p": 31, "Tc 4d": 15, "the rest": 2}, "shares_of_the_lowest_empty_state_percent": {"Ag 4d": 59, "F 2p": 33, "Tc 4d": 5, "the rest": 3}}, "structure": {"cell": {"a": 4.662, "b": 6.982, "c": 5.274, "beta": 96.67}, "sites": [["Na", "1a", 0, 0, 0], ["Ag", "2l", 0.5, 0.2476, 0.5], ["Tc", "1b", 0, 0.5, 0], ["F", "2m", 0.3968, 0, 0.2596], ["F", "2n", 0.3657, 0.5, 0.2233], ["F", "4o", 0.1129, 0.2951, 0.7856]], "relaxed_in": "r²SCAN+rVV10", "starting_structure": "a calculated one from the Alexandria database"}, "ground_state": {"method": "r²SCAN+rVV10", "program": "our DFT code", "energy_above_hull_meV_per_atom": 46, "magnetic_order": "antiferromagnetic"}, "notes_on_the_results": {"notes": ["The remaining notes are on the crystal's structure and ground state.", "The crystal's relaxation moved far from the starting structure."]}, "run_times": {"this_property": ["Our DFT code, r²SCAN+rVV10 single point with density of states (24 atoms, 100 k-points, 576-point k-mesh for the density of states, spin-polarised): 44 s on 16 vCPUs (AMD EPYC)."]}}